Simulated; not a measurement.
{"material": "amorphous SiO₂/largely crystalline HfO₂ with an oxide layer of 50% Gd and 50% Zr", "family": "dipole layers between amorphous silica and largely crystalline hafnia", "design": {"dopant": "Gd", "codopant": "Zr", "share": 50}, "added_cations_1e14_per_cm2": {"Gd": 3.63, "Zr": 3.63}, "method": "Learned potentials made this structure. NEP89 quenched the two films, and PET-MAD relaxed them, and then, with every mass set to 25 u, melted the middle of the stack at 5000 K, held it at 3200 K for 4.5 ps, cooled it to 1400 K in 9 ps and then to 100 K, and relaxed it. r²SCAN in VASP at 420 eV (PAW, Γ point, dipole correction) then relaxed it for up to 12 steps, towards 0.12 eV/Å. Atoms tagged 0 stayed where the potentials put them, and those tagged 2 moved as one body. A threshold shift is the vacuum step of a blank, which is the same stack with a layer of HfO₂, less this stack's. The learned potential is poor for open 4f shells, so it melted Y in place of Gd, and only the DFT relaxation tells the two apart. There Gd is trivalent, with its 4f electrons held in the core, so their levels are left out of the gap. Our DFT code has no PAW file of Eu, Gd or Yb with 4f in the core, so VASP calculated these cells. The undoped ones are our DFT code's.", "check_against_measurements": "This method missed its check: for six elements, differences between mean shifts were 0.32 V off, where 0.25 was allowed and predicting no change gives 0.44. That supports a large change's direction, and not its size. The other quantities are unchecked. Measured with Gd alone, in other stacks: about −0.35 V from a cap of unknown dose, though +0.11 V without the gate's silicon overlayer (Caraveo-Frescas et al., Applied Physics Letters, 2012). No measured shift was compared for Zr.", "limits": "There is no silicon channel, gate metal or fixed charge, and the layer was put at the interface by hand. The potentials have no explicit long-range electrostatics. PET-MAD's energies favour large dipoles more than r²SCAN's do, so it probably exaggerates differences between layers. The slab's free faces can set its gap. The melt's height is fixed by an assumed volume for each oxide, which the added thickness mostly repeats.", "note": "This is one small glass. Its step scatters from glass to glass by 0.6 to 1.2 V, depending on the layer, so only the mean of many is a prediction. A state's shares are of its weight inside VASP's PAW spheres, and another division would give other shares.", "zero_of_the_shifts": "The blank only adds HfO₂ to HfO₂, which should shift nothing, yet its vacuum step lies 0.26 ± 0.05 V from that of the stack with no layer, for an unknown cause. So the zero of these shifts is unsure by about that much, and those from the blank were mostly more negative than the measured ones. This layer's mean shift is negative from the blank and positive from the stack with no layer, so the calculation doesn't show which way it moves a threshold.", "threshold_shift_of_all_cells_V": {"mean": -0.202, "standard_error": 0.063, "cells": 128, "mean_from_the_stack_with_no_layer": 0.063}, "r2SCAN": {"vacuum_step_hafnia_less_silica_eV": -1.738, "slab_gap_eV": 4.062, "highest_filled_state_shares": {"Si": 0.0, "O": 0.93, "Hf": 0.05, "Zr": 0.01, "Gd": 0.01}, "lowest_empty_state_shares": {"Si": 0.0, "O": 0.13, "Hf": 0.29, "Zr": 0.54, "Gd": 0.03}, "threshold_shift_V": 0.887, "largest_force_left_eV_per_angstrom": 0.262, "dopants": {"Gd": {"effective_coordination_number": 4.9, "oxygen_bond_angstrom": 2.265, "share_of_its_oxygens_on_Si": 0.41, "share_of_its_oxygens_on_Hf": 0.47}, "Zr": {"effective_coordination_number": 5.33, "oxygen_bond_angstrom": 2.087, "share_of_its_oxygens_on_Si": 0.11, "share_of_its_oxygens_on_Hf": 0.67}}, "Si_O_Si_bridges": 44, "oxygens_on_one_Si": 8, "O_O_bonds": 0}, "structure_from_the_learned_potentials": {"cell_angstrom": [10.5, 10.5, 29.0], "elements": "Si O Si O O O O O O Si O O O O Si Si O Si O Si O O O O Si O Si Si O O Si O O Si Si Si O O O Si O Si O O O Si Si Si Si O O O O O O O O O O O Si Si O O Si O O Si O O O O O O O Hf Hf O O Hf O O O Hf O O Hf O Hf O O Hf O Hf O O Hf Hf O O Hf O O Hf O O O O Hf Hf Hf O O O O O Hf O Hf O O O O O O O O Hf Hf O O O Hf Hf Hf O O O O O O Hf Hf O Zr O O Zr Zr O Gd O Gd O Gd O O O O Gd O O O O Zr O", "tags": "0001010000110101000111100111100111110110010100100001100100011101111000111121211111212121212121111122121121212222111221222221121112212212122212221111111111111111111111", "positions_angstrom": [[9.522, 5.212, 6.36], [1.116, 10.161, 7.57], [8.882, 2.516, 6.353], [1.251, 10.258, 11.86], [2.77, 6.05, 5.527], [5.958, 5.626, 13.757], [8.828, 3.955, 5.576], [6.67, 3.954, 8.926], [2.35, 8.626, 5.645], [1.227, 9.735, 5.981], [5.32, 4.094, 15.888], [10.439, 5.344, 12.532], [7.623, 1.512, 6.086], [4.421, 8.296, 9.974], [9.323, 7.994, 6.3], [3.372, 4.511, 9.141], [2.025, 3.406, 5.265], [4.542, 7.228, 8.81], [2.175, 1.933, 7.316], [1.824, 1.166, 11.31], [8.715, 1.286, 10.402], [0.291, 1.646, 8.951], [2.828, 2.022, 12.208], [5.944, 7.46, 7.992], [6.15, 8.318, 6.612], [4.576, 10.213, 11.621], [9.65, 6.621, 11.971], [10.117, 7.941, 9.42], [2.488, 0.779, 9.84], [8.635, 5.38, 7.727], [1.447, 2.0, 5.858], [6.871, 10.02, 10.424], [5.95, 1.964, 10.826], [6.622, 7.023, 13.259], [4.698, 5.12, 14.714], [9.908, 2.34, 10.102], [1.71, 0.561, 5.138], [4.222, 3.149, 9.354], [5.508, 7.79, 12.325], [3.375, 7.465, 6.096], [9.518, 6.581, 5.517], [6.032, 0.459, 11.457], [7.717, 8.217, 6.192], [4.418, 5.744, 9.392], [3.365, 7.484, 7.721], [2.111, 4.739, 6.241], [1.327, 8.648, 11.578], [8.258, 4.146, 8.703], [6.875, 0.624, 7.252], [3.033, 4.495, 7.537], [9.944, 7.774, 7.806], [6.742, 8.028, 14.551], [0.549, 2.297, 11.322], [5.924, 9.937, 6.704], [8.842, 2.826, 7.951], [9.346, 9.256, 9.952], [4.935, 7.755, 5.64], [0.576, 4.932, 6.74], [10.242, 9.147, 5.611], [1.136, 8.23, 9.993], [8.267, 10.388, 9.709], [5.73, 2.657, 9.364], [5.98, 1.523, 8.244], [9.524, 6.706, 10.319], [4.336, 8.604, 11.538], [9.222, 3.844, 10.037], [8.112, 6.799, 12.608], [1.67, 0.915, 8.468], [10.326, 1.927, 5.981], [8.086, 10.448, 8.097], [2.239, 4.569, 10.271], [2.835, 8.197, 12.053], [8.398, 1.284, 20.168], [4.265, 6.318, 15.751], [1.422, 4.725, 23.858], [1.543, 10.281, 18.526], [8.427, 6.17, 22.328], [4.732, 3.651, 19.168], [1.56, 8.855, 20.024], [10.359, 7.795, 19.717], [7.604, 10.292, 15.961], [10.0, 9.398, 18.612], [6.67, 2.334, 21.852], [1.424, 4.96, 18.571], [1.416, 2.281, 23.795], [3.92, 10.03, 14.455], [3.171, 3.577, 23.434], [1.429, 6.37, 20.181], [6.672, 3.584, 23.438], [1.437, 3.662, 20.075], [4.925, 9.976, 23.854], [3.144, 2.409, 19.62], [10.169, 7.577, 21.837], [3.213, 7.589, 19.679], [8.348, 3.808, 20.02], [1.445, 1.11, 20.185], [10.063, 2.481, 19.77], [5.087, 10.252, 18.331], [6.675, 10.304, 22.041], [8.428, 9.982, 23.852], [6.694, 2.49, 19.691], [3.175, 5.048, 22.042], [4.895, 6.4, 20.247], [6.474, 7.621, 19.782], [10.172, 10.303, 22.031], [3.047, 8.819, 18.011], [3.17, 2.327, 21.847], [8.437, 6.671, 19.956], [4.925, 0.918, 22.332], [10.175, 8.831, 23.42], [1.423, 0.915, 22.32], [10.164, 2.331, 21.841], [3.327, 0.871, 18.246], [2.307, 3.353, 17.7], [10.066, 3.951, 18.224], [8.423, 2.289, 23.804], [4.925, 6.166, 22.331], [0.388, 4.69, 15.897], [3.177, 8.829, 23.425], [6.685, 7.582, 21.846], [3.179, 7.575, 21.842], [3.177, 10.3, 22.034], [4.919, 4.728, 23.862], [3.186, 6.011, 18.265], [5.309, 9.152, 16.599], [1.425, 7.534, 23.79], [6.451, 1.257, 18.08], [9.574, 10.37, 16.768], [8.426, 5.165, 18.422], [8.435, 7.538, 23.803], [6.674, 5.055, 22.049], [7.128, 8.943, 18.445], [8.423, 0.922, 22.326], [1.424, 6.162, 22.324], [4.935, 5.036, 17.668], [4.918, 2.284, 23.808], [0.092, 1.37, 18.089], [4.93, 7.535, 23.801], [8.424, 4.732, 23.859], [10.174, 5.049, 22.038], [4.966, 1.245, 20.212], [6.68, 8.832, 23.43], [10.171, 3.578, 23.43], [1.426, 9.976, 23.845], [0.6, 2.768, 16.376], [0.008, 6.537, 18.067], [3.596, 4.318, 13.82], [7.278, 7.998, 16.599], [5.963, 10.136, 14.676], [5.501, 1.506, 15.215], [3.545, 1.789, 14.255], [1.417, 7.362, 15.247], [1.774, 4.169, 12.31], [9.239, 8.407, 16.179], [3.13, 8.46, 15.816], [9.27, 1.843, 15.99], [1.05, 10.092, 16.502], [6.643, 0.43, 12.934], [4.887, 8.92, 19.837], [7.101, 2.335, 16.27], [1.615, 2.23, 14.858], [6.324, 6.468, 18.064], [0.104, 7.931, 12.379], [6.962, 3.857, 17.935], [10.339, 6.608, 15.94], [8.273, 6.08, 16.553]]}, "structure_after_r2SCAN": {"cell_angstrom": [10.5, 10.5, 29.0], "elements": "Si O Si O O O O O O Si O O O O Si Si O Si O Si O O O O Si O Si Si O O Si O O Si Si Si O O O Si O Si O O O Si Si Si Si O O O O O O O O O O O Si Si O O Si O O Si O O O O O O O Hf Hf O O Hf O O O Hf O O Hf O Hf O O Hf O Hf O O Hf Hf O O Hf O O Hf O O O O Hf Hf Hf O O O O O Hf O Hf O O O O O O O O Hf Hf O O O Hf Hf Hf O O O O O O Hf Hf O Zr O O Zr Zr O Gd O Gd O Gd O O O O Gd O O O O Zr O", "tags": "0001010000110101000111100111100111110110010100100001100100011101111000111121211111212121212121111122121121212222111221222221121112212212122212221111111111111111111111", "positions_angstrom": [[9.522, 5.212, 6.36], [1.116, 10.161, 7.57], [8.882, 2.516, 6.353], [1.258, 10.322, 11.848], [2.77, 6.05, 5.527], [6.079, 5.789, 13.778], [8.828, 3.955, 5.576], [6.67, 3.954, 8.926], [2.35, 8.626, 5.645], [1.227, 9.735, 5.981], [5.184, 4.364, 15.864], [10.353, 5.488, 12.691], [7.623, 1.512, 6.086], [4.397, 8.34, 9.934], [9.323, 7.994, 6.3], [3.346, 4.519, 9.147], [2.025, 3.406, 5.265], [4.542, 7.228, 8.81], [2.175, 1.933, 7.316], [1.854, 1.23, 11.316], [8.732, 1.262, 10.409], [0.285, 1.634, 8.951], [2.848, 2.049, 12.263], [5.944, 7.46, 7.992], [6.15, 8.318, 6.612], [4.619, 10.255, 11.618], [9.637, 6.736, 11.993], [10.139, 7.948, 9.416], [2.502, 0.83, 9.843], [8.635, 5.38, 7.727], [1.447, 2.0, 5.858], [6.832, 10.016, 10.312], [5.965, 1.996, 10.798], [6.645, 7.225, 13.246], [4.713, 5.352, 14.603], [9.911, 2.335, 10.105], [1.71, 0.561, 5.138], [4.209, 3.162, 9.342], [5.496, 7.818, 12.256], [3.375, 7.465, 6.096], [9.518, 6.581, 5.517], [6.072, 0.481, 11.37], [7.717, 8.217, 6.192], [4.4, 5.755, 9.409], [3.365, 7.484, 7.721], [2.111, 4.739, 6.241], [1.344, 8.722, 11.566], [8.258, 4.146, 8.703], [6.875, 0.624, 7.252], [3.033, 4.495, 7.537], [9.944, 7.774, 7.806], [6.689, 8.332, 14.461], [0.562, 2.33, 11.312], [5.924, 9.937, 6.704], [8.842, 2.826, 7.951], [9.332, 9.231, 9.965], [4.935, 7.755, 5.64], [0.576, 4.932, 6.74], [10.242, 9.147, 5.611], [1.154, 8.274, 9.988], [8.274, 10.377, 9.697], [5.714, 2.674, 9.342], [5.98, 1.523, 8.244], [9.576, 6.711, 10.34], [4.343, 8.658, 11.492], [9.216, 3.835, 10.039], [8.124, 7.02, 12.597], [1.67, 0.915, 8.468], [10.326, 1.927, 5.981], [8.086, 10.448, 8.097], [2.201, 4.572, 10.259], [2.851, 8.271, 12.052], [8.393, 1.823, 19.915], [4.309, 6.62, 15.564], [1.432, 5.259, 23.586], [1.552, 10.81, 18.272], [8.437, 6.704, 22.056], [4.731, 4.154, 19.008], [1.573, 9.386, 19.786], [10.386, 8.329, 19.473], [7.64, 10.751, 15.748], [10.096, 9.928, 18.323], [6.68, 2.868, 21.58], [1.424, 5.505, 18.205], [1.426, 2.815, 23.524], [3.945, 10.385, 14.39], [3.181, 4.111, 23.163], [1.428, 6.896, 19.894], [6.682, 4.118, 23.167], [1.415, 4.196, 19.753], [4.935, 10.509, 23.583], [3.105, 2.936, 19.347], [10.179, 8.111, 21.566], [3.199, 8.1, 19.426], [8.353, 4.351, 19.795], [1.498, 1.624, 19.918], [10.052, 3.057, 19.524], [5.121, 10.818, 18.154], [6.685, 10.838, 21.77], [8.438, 10.516, 23.581], [6.708, 3.018, 19.445], [3.185, 5.582, 21.771], [4.904, 6.908, 19.974], [6.483, 8.154, 19.546], [10.182, 10.837, 21.759], [2.962, 9.288, 17.75], [3.18, 2.861, 21.575], [8.446, 7.195, 19.746], [4.935, 1.452, 22.061], [10.185, 9.364, 23.149], [1.433, 1.449, 22.048], [10.174, 2.865, 21.569], [3.375, 1.366, 17.984], [2.31, 3.745, 17.49], [10.011, 4.456, 17.962], [8.433, 2.823, 23.532], [4.935, 6.7, 22.06], [0.8, 5.364, 16.085], [3.187, 9.363, 23.153], [6.695, 8.116, 21.574], [3.189, 8.109, 21.57], [3.187, 10.834, 21.762], [4.929, 5.261, 23.591], [3.209, 6.511, 18.015], [5.398, 9.631, 16.49], [1.435, 8.068, 23.519], [6.453, 1.814, 17.808], [9.603, 10.927, 16.535], [8.436, 5.712, 18.214], [8.445, 8.072, 23.531], [6.684, 5.588, 21.777], [7.237, 9.479, 18.298], [8.433, 1.456, 22.054], [1.434, 6.695, 22.052], [4.988, 5.522, 17.543], [4.928, 2.818, 23.537], [0.036, 1.914, 17.903], [4.94, 8.068, 23.529], [8.434, 5.266, 23.588], [10.184, 5.582, 21.767], [5.015, 1.722, 19.946], [6.69, 9.366, 23.159], [10.181, 4.112, 23.159], [1.436, 10.509, 23.574], [0.569, 3.309, 16.202], [-0.051, 7.071, 17.864], [3.632, 4.578, 13.698], [7.359, 8.519, 16.449], [5.992, 10.536, 14.505], [5.572, 1.963, 14.763], [3.386, 2.07, 14.371], [1.358, 8.035, 15.054], [1.693, 4.257, 12.382], [9.32, 8.926, 16.003], [3.308, 8.668, 15.641], [9.262, 2.406, 15.78], [1.064, 10.916, 16.215], [6.847, 0.427, 12.761], [4.872, 9.413, 19.562], [7.082, 2.877, 15.968], [1.393, 3.027, 14.479], [6.393, 6.996, 17.842], [0.115, 8.025, 12.371], [6.946, 4.411, 17.741], [10.345, 7.117, 15.68], [8.335, 6.543, 16.307]]}, "run_times": ["melt and quench of 2 cells with the learned potential PET-MAD, 64 runs (166 atoms): 2,068 to 4,930 s each on 4 vCPUs (AMD EPYC, Intel Xeon).", "r²SCAN relaxation in VASP, 128 runs (166 atoms): 1,004 to 11,550 s each on 16 vCPUs (AMD EPYC, Intel Xeon).", "HSE06 single point in VASP, 4 runs (166 atoms): 1,607 to 2,056 s each on 16 vCPUs (AMD EPYC, Intel Xeon)."]}